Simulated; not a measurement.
{"formula": "Ba2Nd2Cu2Ti2O11", "space_group": "P4/mmm", "property": "band gap", "method": {"name": "HSE06, without phonons or spin–orbit coupling", "program": "our DFT code", "known_error": "In our tests on nine magnetic oxides of copper, HSE06's gap was always wider than the measured one, by 1.4 eV on average."}, "notes": ["Whether the gap is direct is judged in the zone of the magnetic cell, which is twice as large as the crystal's primitive cell and folds its bands.", "Real 4f levels can lie within the gap, and absorb light below it.", "Excitations within a partly filled d shell can absorb light far below this gap.", "The remaining notes are on the crystal's structure and ground state.", "Nd is calculated as trivalent, with its 4f electrons held in the core, so their moment and levels are left out. Its PAW file is pslibrary's, regenerated with an added f projector that was set by agreement with VASP.", "r²SCAN can choose the wrong magnetic order, or give one to a crystal that really has none."], "values": {"band_gap_eV": 2.7, "gap_type": "indirect", "least_direct_gap_eV": 3.35, "sizes_of_the_largest_moments_within_atomic_spheres_μB": {"Cu": 0.68}}, "structure": {"cell": {"a": 3.907, "c": 15.822}, "sites": [["Ba", "2g", 0, 0, 0.2665], ["Nd", "1a", 0, 0, 0], ["Nd", "1b", 0, 0, 0.5], ["Cu", "2h", 0.5, 0.5, 0.3929], ["Ti", "2h", 0.5, 0.5, 0.1265], ["O", "1c", 0.5, 0.5, 0], ["O", "2h", 0.5, 0.5, 0.243], ["O", "4i", 0, 0.5, 0.1134], ["O", "4i", 0, 0.5, 0.4032]], "relaxed_in": "r²SCAN", "starting_structure": "a measured one from the Crystallography Open Database"}, "ground_state": {"method": "r²SCAN", "program": "our DFT code", "energy_above_hull_meV_per_atom": 0, "band_gap_eV": 0.48, "magnetic_order_without_4f_moments": "antiferromagnetic"}, "run_times": {"this_property": ["Our DFT code, HSE06 single point with band energies (38 atoms, 16 k-points, bands at 3 k-points, spin-polarised): 7.2 min on 32 vCPUs (AMD EPYC)."]}}